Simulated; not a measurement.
{"formula": "Ni6PtCu2", "space_group": "C2/m", "property": "Bader charges", "method": {"name": "r²SCAN, with Bader's analysis of the density", "program": "our DFT code", "known_error": "In our tests on over 100 crystals, our DFT code's and VASP's mean charges of an element differed by 0.01 e in the median, and by about 0.3 e at most, in perchlorates, where our DFT code's match a calculation with all the electrons."}, "notes": ["Sites are numbered by element in the order of the structure's list, and are given only where an element's atoms differ by 0.05 e or more.", "A Bader charge is not an oxidation state: in a salt it's usually smaller, and in an alloy it also counts how the atoms share the space.", "Our own script averages the atoms' charges, and gives any maximum of the density on a bond between two like atoms of a non-metal or metalloid to those atoms.", "Electrons between the atoms, as in an electride, count as an atom's unless the density has a maximum there.", "The values leave out spin–orbit coupling.", "The remaining notes are on the crystal's structure and ground state.", "r²SCAN can give a metal moments that are too large, or that the real one lacks, and can choose the wrong order."], "structure": {"cell": {"a": 7.953, "b": 3.57, "c": 7.573, "beta": 108.65}, "sites": [["Ni", "4i", 0.0031, 0, 0.3421], ["Ni", "4i", 0.3363, 0, 0.1195], ["Ni", "4i", 0.337, 0, 0.4473], ["Pt", "2a", 0, 0, 0], ["Cu", "4i", 0.326, 0, 0.7683]], "relaxed_in": "r²SCAN", "starting_structure": "a calculated one from the Alexandria database"}, "values": {"mean_charges_e": {"Ni": 0.07, "Pt": -0.67, "Cu": 0.12}, "charges_of_unlike_sites_e": {"Ni1": 0.04, "Ni2": 0.16, "Ni3": 0.01}, "mean_basin_volumes_Å3": {"Ni": 10.7, "Pt": 16.7, "Cu": 10.5}}, "ground_state": {"method": "r²SCAN", "program": "our DFT code", "energy_above_hull_meV_per_atom": 60, "magnetic_order": "ferromagnetic"}, "run_times": {"this_property": ["Our DFT code, r²SCAN single point with Bader charges (9 atoms, 1,152 k-points, spin-polarised): 1.7 min on 16 vCPUs (AMD EPYC)."]}}